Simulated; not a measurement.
{"film": "amorphous In–Ga–Zn oxide (In:Ga:Zn = 10:1:1)", "defect": "an oxygen vacancy", "method": "Plane-wave PAW DFT in VASP 6.6.1, with the potentials In_d, Ga_d_GW, Zn, O and H, at 450 eV, in a periodic amorphous cell of about 72 metal atoms, made self-consistent at the one k-point (¼, ¼, ¼). Each run begins with a rough one in PBEsol, which in a charged cell gives a BRMIX warning, as it starts from neutral atoms. Every run is a single point at a structure that r²SCAN relaxed in our DFT code, in a cell that a learned potential had quenched. A defect's structure is a minimum from a search about one site. It needn't be the lowest there, nor its charge the stable one. The cell has one defect for about 100 O, and a uniform background cancels any charge. Its O are matched to the perfect film's by the least movement, which also names any vacant site, and a distance from the defect is from the nearest of that site and its H. r²SCAN and LAK are meta-GGAs, and HSE06 is a screened hybrid. A hyperfine coupling, as ESR or ENDOR sees it, is between the cell's one unpaired electron and a nucleus, with the atoms at rest, scalar relativity and no spin–orbit coupling. It has an isotropic (Fermi contact) part and a dipolar one, and its principal values include both. The core's polarisation is included for O, and left out for the metals. The nuclear g-factors are 5.586 for ¹H, −0.758 for ¹⁷O, 1.231 for ¹¹⁵In, 1.344 for ⁶⁹Ga and 0.350 for ⁶⁷Zn, from PySCF's table. An atom's spin is that within its own sphere, so the atoms' spins add up to less than one, and H's small sphere holds only about 37% of a neutral H atom's. The spread is the share of the atoms over which the spin lies, by the participation ratio of their spins' sizes. The pattern's standard deviation is that in field of all the ESR lines together, resolved splittings included, from the couplings of all the cell's In, Ga and H, taken as those isotopes, over all directions, at a g of 2 and in a much greater field. It isn't one line's width, and where one nucleus gives most of it, ESR may see separate lines. In, Ga and Zn count as bonded to O within 2.65, 2.35 and 2.5 Å, and to H within 2.45, 2.2 and 2.25, and H to O within 1.3.", "film's_making": "The film is modelled by 7 cubic, periodic and stoichiometric cells of 177 atoms, with no surface and no hydrogen of their own. A learned potential cooled each from a melt, at 30 K/ps from 1,900 to 700 K, at no pressure. Most compositions were cooled more slowly, but those like this one then tend to crystallise. 1 more of this film's cells was dropped for beginning to crystallise. r²SCAN relaxed the cells to zero pressure, though a cube keeps a shear stress of about 1 GPa, and aged them: it put a vacancy (neutral, and +2) or a proton at each O, or a hydride beside each metal atom, relaxed, undid that and relaxed again, and kept any form that was over 0.04 eV lower with no O–O or metal–metal bond. A wider search can still find lower ones. A sputtered or ALD film isn't made so, and its structure may differ.", "known_errors": "Such a form is almost never the stable one, and many sites have none. Of about 2,100, 99% lay over the mean of the two neighbouring charges in HSE06, and a neutral H atom by 1.7 to 3.2 eV. In eight small radicals in r²SCAN, each element's largest principal values were on average within 3% of those of PySCF with all electrons. In another, whose spin lies in a p orbital of O, r²SCAN's isotropic part there was 50% too large, and HSE06's 4%. At a Zn with spin in its d shell, the core's term that is left out can exceed the isotropic coupling. In six defects' cells in r²SCAN, four k-points moved the largest isotropic coupling by at most 3%, though in three the gap closed, so a larger cell, which wasn't tried, might not hold the electron so. LAK's and HSE06's values are at r²SCAN's structure, and would differ at their own. No second code has repeated a film.", "lab_check": "Against the largest principal values at ten nuclei, of interstitial Zn in ZnSe, H in CaF₂, muonium in MgO and the radicals ZnH, GaO and InO, HSE06's median miss was 5%, with eight within 30%, which passes our bars of 15% and three quarters. r²SCAN's was 5%, and LAK's 6%. But the only Ga and In among them, in GaO and InO, were 46 and 68% too small in HSE06, 30 and 44% in r²SCAN, and 10 and 12% in LAK. We found no measured coupling of a vacancy, or in a film.", "series": "Hyperfine couplings: oxygen vacancies in amorphous In–Ga–Zn oxide (In:Ga:Zn = 10:1:1)", "cell": {"name": "cell 4, site 170", "atoms_with_no_defect": "In60 Ga6 Zn6 O105", "side_Å": 13.36, "film's_density_g/cm³": 6.57}, "charge": "+1", "metals_about_the_vacant_site_in_the_perfect_film": "In3", "atoms_within_4_Å_of_the_defect_or_described_below,_by_their_numbers_in_this_cell,_xyz_in_Å": "the vacant site: 0.00 0.00 0.00; O 73: -0.29 1.53 -0.82; In 57: 0.53 -2.12 0.15; In 39: -1.96 1.09 0.27; In 53: -0.04 0.57 -2.72; O 111: 2.41 -1.50 0.83; O 95: -1.22 1.41 2.31; O 78: -0.53 -2.12 2.03; O 144: -2.75 -0.62 1.09; O 154: 1.05 -2.22 -1.84; O 77: -1.63 -0.70 -2.75; O 151: 2.18 1.95 1.98; Zn 69: 0.60 1.82 3.07; In 5: -2.55 -2.58 0.43; O 97: 1.72 1.64 -2.80; O 175: -3.22 1.10 -1.41; In 37: 0.19 3.61 -0.81; In 18: -2.09 -0.32 3.05; In 35: 2.96 0.05 2.30; In 36: 3.21 1.47 -1.37; O 109: 1.29 0.09 3.65; In 29: 0.55 -1.75 4.07", "about_this_form": ["In r²SCAN this form's highest filled level lies over the conduction edge or within 0.6 eV of it, so in a larger cell the band may take its electrons.", "The perfect film here is a lower form of the cell, to which the search for this defect led."], "electrons": "one more than O²⁻, OH⁻, H⁻ and H₂ need", "spin's_spread": {"r²SCAN": 0.062, "LAK": 0.054, "HSE06": 0.049}, "atom_with_the_most_spin_in_its_sphere": {"r²SCAN": "In 5", "LAK": "In 5", "HSE06": "In 5"}, "nuclei,_which_are_any_H_and_the_atoms_with_the_most_spin_or_contact_density": [{"nucleus": "¹¹⁵In of atom 5", "neighbours": "O at 2.08, 2.15, 2.22, 2.24 and 2.62 Å; nearest metal In at 3.13 Å", "from_the_defect_Å": 3.65, "in_the_perfect_film": "O at 2.06, 2.10, 2.18, 2.22 and 2.25 Å; nearest metal In at 3.23 Å", "moved_from_there_Å": 0.15, "spin_in_s,_p_and_d": {"r²SCAN": "0.092 0.051 0.004", "LAK": "0.100 0.059 0.002", "HSE06": "0.110 0.052 0.005"}, "isotropic_coupling_MHz": {"r²SCAN": 2826, "LAK": 2865, "HSE06": 3116}, "principal_values_MHz": {"r²SCAN": [2769, 2773, 2934], "LAK": [2801, 2805, 2989], "HSE06": [3054, 3057, 3236]}}, {"nucleus": "¹⁷O of atom 78", "neighbours_(and_how_many_O_each_metal_has)": "In at 2.16 Å (4 O), In at 2.31 Å (6 O), In at 2.33 Å (5 O), In at 2.59 Å (5 O), In at 2.62 Å (5 O)", "from_the_defect_Å": 2.99, "in_the_perfect_film": "In at 2.14 Å (5 O), In at 2.25 Å (6 O), In at 2.26 Å (6 O), In at 2.43 Å (5 O)", "moved_from_there_Å": 0.18, "spin_in_s,_p_and_d": {"r²SCAN": "0.009 0.078 0.000", "LAK": "0.009 0.080 0.000", "HSE06": "0.010 0.081 0.000"}, "isotropic_coupling_MHz": {"r²SCAN": -77, "LAK": -82, "HSE06": -86}, "principal_values_MHz": {"r²SCAN": [-62, -62, -108], "LAK": [-67, -67, -111], "HSE06": [-69, -71, -120]}}, {"nucleus": "¹¹⁵In of atom 57", "neighbours": "O at 2.05, 2.10, 2.12 and 2.16 Å; nearest metal In at 3.13 Å", "from_the_defect_Å": 2.19, "in_the_perfect_film": "O at 2.04, 2.11, 2.12, 2.19, 2.25 and 2.37 Å; nearest metal Ga at 3.09 Å", "moved_from_there_Å": 0.22, "spin_in_s,_p_and_d": {"r²SCAN": "0.030 0.023 0.012", "LAK": "0.033 0.027 0.011", "HSE06": "0.036 0.024 0.013"}, "isotropic_coupling_MHz": {"r²SCAN": 918, "LAK": 952, "HSE06": 1003}, "principal_values_MHz": {"r²SCAN": [890, 891, 974], "LAK": [917, 920, 1018], "HSE06": [971, 973, 1066]}}, {"nucleus": "¹⁷O of atom 154", "neighbours_(and_how_many_O_each_metal_has)": "Ga at 1.85 Å (4 O), In at 2.05 Å (4 O), In at 2.46 Å (6 O)", "from_the_defect_Å": 3.06, "in_the_perfect_film": "Ga at 1.94 Å (5 O), In at 2.06 Å (5 O), In at 2.11 Å (6 O)", "moved_from_there_Å": 2.34, "spin_in_s,_p_and_d": {"r²SCAN": "0.005 0.050 0.000", "LAK": "0.005 0.056 0.000", "HSE06": "0.005 0.050 0.000"}, "isotropic_coupling_MHz": {"r²SCAN": -40.1, "LAK": -42.6, "HSE06": -41.4}, "principal_values_MHz": {"r²SCAN": [-30.4, -30.7, -59.2], "LAK": [-32.7, -33.1, -62.0], "HSE06": [-31.4, -31.7, -61.1]}}, {"nucleus": "¹¹⁵In of atom 29", "neighbours": "O at 2.02, 2.10, 2.11, 2.12 and 2.33 Å; nearest metal In at 3.09 Å", "from_the_defect_Å": 4.46, "in_the_perfect_film": "O at 2.10, 2.11, 2.13, 2.13 and 2.14 Å; nearest metal In at 3.03 Å", "moved_from_there_Å": 0.11, "spin_in_s,_p_and_d": {"r²SCAN": "0.003 0.002 0.001", "LAK": "0.003 0.002 0.001", "HSE06": "0.003 0.002 0.001"}, "isotropic_coupling_MHz": {"r²SCAN": 88.1, "LAK": 78.2, "HSE06": 82.1}, "principal_values_MHz": {"r²SCAN": [84.2, 84.8, 95.4], "LAK": [74.0, 74.6, 86.1], "HSE06": [77.8, 78.2, 90.2]}}, {"nucleus": "¹¹⁵In of atom 18", "neighbours": "O at 2.00, 2.08, 2.09, 2.15 and 2.59 Å; nearest metal Zn at 3.06 Å", "from_the_defect_Å": 3.72, "in_the_perfect_film": "O at 2.03, 2.06, 2.10, 2.18 and 2.43 Å; nearest metal Zn at 3.02 Å", "moved_from_there_Å": 0.12, "spin_in_s,_p_and_d": {"r²SCAN": "0.003 -0.001 0.000", "LAK": "0.002 -0.001 0.000", "HSE06": "0.003 -0.001 0.000"}, "isotropic_coupling_MHz": {"r²SCAN": 80.0, "LAK": 57.6, "HSE06": 75.9}, "principal_values_MHz": {"r²SCAN": [79.0, 79.9, 81.2], "LAK": [56.6, 57.5, 58.7], "HSE06": [74.7, 75.7, 77.3]}}], "ESR_pattern's_standard_deviation_mT": {"whole": {"r²SCAN": 305.9, "LAK": 310.4, "HSE06": 336.7}, "without_the_nucleus_that_adds_most": {"r²SCAN": 97.2, "LAK": 99.3, "HSE06": 105.1}}, "run_times": ["r²SCAN single point with spin, and hyperfine couplings, in VASP (176 atoms): 1,813 s on 16 vCPUs (AMD EPYC).", "LAK single point with spin, and hyperfine couplings, in VASP (176 atoms): 2,137 s on 16 vCPUs (AMD EPYC).", "HSE06 single point with spin, and hyperfine couplings, in VASP (176 atoms): 3,629 s on 32 vCPUs (Intel Xeon)."]}